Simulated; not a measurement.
{"title": "H₂O breaking the Si–Si chain bond of (*Si)(*SiH)SiF₂, on Si(110), with one H on each top Si atom (after 1 HF)", "sort": "cleavage of a chain bond", "process": "chemical etching, by neutral molecules or atoms in a vacuum, with no ions, light or solvent", "equation": "(*Si)(*SiH)SiF₂ + H₂O(g) → (*Si)SiF₂(OH) + *SiH₂", "notation": "A star marks an atom that is bound to the rest of the solid, a dot a dangling bond, and (g) one molecule or atom in the gas.", "surface": "Si(110), with one H on each top Si atom. On the reacting Si atom, F took the place of H. The surface had already been through (*Si)(*SiH)₂SiF + HF(g) → (*Si)(*SiH)SiF₂ + *SiH₂. Each earlier step gave the lowest such product that a search found, whatever its barrier.", "molecules": ["H₂O, water"], "series": [{"series": "A molecule breaks one of a surface atom's bonds (the proton's relay: none; the surface: Si(110), with one H on each top Si atom; the site: 1; the bond: to *SiH (a chain bond); the atom's end groups: F₂; the atom's bonds to the solid: 2; the earlier steps: 1 × HF)", "what_changes": "the etchant", "here": "H₂O"}, {"series": "A molecule breaks one of a surface atom's bonds (the etchant: H₂O; the proton's relay: none; the surface: Si(110), with one H on each top Si atom; the site: 1; the atom's end groups: F₂; the atom's bonds to the solid: 2; the earlier steps: 1 × HF; the kind of bond: one to the solid)", "what_changes": "the bond", "here": "to *SiH (a chain bond)"}, {"series": "A molecule breaks one of a surface atom's bonds (the etchant: H₂O; the proton's relay: none; the atom's end groups: F₂; the atom's bonds to the solid: 2; the earlier steps: 1 × HF; the kind of bond: one to the solid)", "what_changes": "the surface and its site, and where an atom has unlike bonds the one that breaks", "here": "Si(110), with one H on each top Si atom; site 1; (*Si)(*SiH)SiF₂; bond to *SiH (a chain bond)"}, {"series": "A molecule breaks one of a surface atom's bonds (the etchant: H₂O; the proton's relay: none; the surface: Si(110), with one H on each top Si atom; the site: 1; the atom's end groups at first: F; the kind of bond: one to the solid; the earlier steps' gas: HF)", "what_changes": "the number of earlier steps on that atom, and where an atom has unlike bonds the one that breaks", "here": "1, (*Si)(*SiH)SiF₂, bond to *SiH (a chain bond)"}], "method": {"slab": "The slab was cut from the bulk crystal, with 5 atomic layers and an H-capped back. The lowest layer and its H are held. For this record DFT relaxed all but the 24 held atoms of the slab's 86 (Si₆₀H₂₄F₂), in a periodic cell of 11.53 by 10.87 Å at 90° (1.25 nm²) that is 27.5 Å high.", "dft": "Plane-wave PAW DFT, with a cutoff of 570 eV (around which the plane waves fade out), a 2×2 mesh of k-points shifted from Γ by 0.5 and 0.5 of a step, Gaussian smearing of 0.01 eV and a dipole correction. Each gas is one molecule in a box, at the same cutoff. Structures were converged on r²SCAN+rVV10's own forces, to 0.03 eV/Å unless a doubt says otherwise, by our optimiser, in which a learned potential only chooses the next point. Each energy is then a single point with a search for lower electronic states, magnetic ones included. The values in HSE06-D3(BJ), rev-vdW-DF2, RPBE and ωB97M-V are such single points on r²SCAN+rVV10's structures, and not those methods' own minima or saddles. RPBE has no dispersion term, so can put a state that dispersion binds, as it does a large adsorbed molecule, far too high.", "search": "Paths were searched with the potential PET-MAD (PET-MAD-S 1.6, learned from r²SCAN without spin), with D3(BJ) added. From 1 choice of reacting atoms it relaxed 105 poses with the bonds half made, tried to climb from 11 of them to saddles, and drove the bonds from 10 other starts, and found 21 paths, repeats included. 3 of the lowest paths were then tried in DFT. The record gives one that runs downhill from the gas if there is one, and otherwise the lowest, preferring those without side reactions. Each saddle has a negative curvature in DFT, and was followed down on both sides. A lower path, or another reaction altogether, may exist. Any barrier between the gas and the path's start wasn't searched for in DFT. Beside those counts, a second search from 32 new starts, with another learned potential, offered DFT one further path. The lowest product was also sought by a second search, from new starts.", "clusters": "A value “on a cluster” is the slab's in ωB97M-V, plus the named method's less ωB97M-V's on H16F2OSi6, which is cut from each structure around the reacting atoms, with H on its 10 cut bonds. A gas is its own cluster. Those runs are the DFT code's, all-electron and scalar-relativistic, with the functionals in x2c-TZVPPall with added diffuse functions, and with no counterpoise correction. CCSD(T) is on restricted Hartree–Fock orbitals, with a frozen core and frozen natural orbitals, in x2c-TZVPPall, and MP2 adds the step to x2c-QZVPPall with diffuse functions, without extrapolating. Whatever the cluster leaves out, such as most of a molecule's binding by dispersion, stays the hybrid's. As a test of the cut, the change from r²SCAN+rVV10 to ωB97M-V in the barrier differs by 0.01 eV between cluster and slab, or 1% of that value. The lowest product has a cluster of its own, around its reacting atoms and any other changed bonds, which is cut from the surface before the step too. No test of that cut is given.", "zero_point_terms": "They are harmonic, from the vibrations of 12 atoms at and around the reacting bonds, with all the others held.", "warnings": "The optimiser's points go through the program's interface for dynamics, which can warn of a trajectory's energy whenever the search jumps to an unrelated structure. A real change of electronic state at a given structure shows against its single point, and is then listed as a doubt."}, "known_errors": ["Where 17 saddles from the same search were set against experiments, mostly for small molecules on silicon and metals, r²SCAN+rVV10's energy from the gas was off by 0.38 eV on average (70% of their mean size), and too low in 16. Against seven measured activation energies of eliminations from silanes, halodisilanes and germanes in the gas, r²SCAN+rVV10 with zero-point terms was off by 0.18 eV on average (8%), and missed our mark on the changes between like reactions (0.28 eV off, or about 100% of their mean size). On those molecules ωB97M-V (7%) and CCSD(T) (5%) met our marks. The highest step of one atom's removal didn't predict the measured activation energies of eight whole etches of Si and SiO₂, and missed our mark. Three of those, all by halogens or their atoms, had a stage for which no path to a stable product was found, and the other five were off by 0.8 eV on average (about 80%).", "In a random 44 steps with a whole barrier, a harder search from another seed moved that by a mean 0.04 eV (3%), and lowered no highest saddle by over 0.05 eV, but in two it found only a barrier 0.3 or 0.5 eV (5 or 48%) higher. Of eight with a partial or stray path, it lowered one by 1.05 eV (75% of those barriers' mean). Of 11 with no barrier, it gave a saddle in one. ", "Energies are electronic ones, extrapolated to no smearing, with no zero-point, thermal or entropy terms and no spin–orbit coupling. They hold for this slab and coverage, and the slab's size wasn't varied for this case.", "A surface that earlier steps prepared may not be in its lowest form. ", "An earlier step can leave the site far uphill, by up to 4 eV on diamond and SiC and about 1 eV on H-ended (110) faces of Si and Ge. The next step can relieve that strain, which may then be half or more of its reaction energy."], "reacting_bonds": {"mechanism_searched": "The reacting Si atom gains OH, and the Si atom from which it parts gains H.", "site_and_mechanism": "directly", "bonds_to_form": ["Si49–O87", "Si58–H88"], "bonds_to_break": ["O87–H88", "Si49–Si58"]}, "outcome": "One saddle was found on the path.", "values": [{"quantity": "barrier", "definition": "The energy of the saddle less that of the path's start.", "eV": {"r²SCAN+rVV10": 1.22, "CCSD(T) on a cluster": 1.55, "HSE06-D3(BJ)": 1.38, "rev-vdW-DF2": 1.23, "RPBE": 1.49, "ωB97M-V": 1.49}, "agreement": "The slab's 4 methods with dispersion span 0.27 eV, or 22% of r²SCAN+rVV10's value.", "zero_point_term_to_add_eV": {"r²SCAN+rVV10": -0.11}}, {"quantity": "saddle's energy from the gas", "definition": "The energy of the saddle less that of the reactants apart. It's negative where the saddle lies below the gas's level.", "eV": {"r²SCAN+rVV10": 0.98, "CCSD(T) on a cluster": 1.35, "HSE06-D3(BJ)": 1.19, "rev-vdW-DF2": 1.03, "RPBE": 1.51, "ωB97M-V": 1.26}, "agreement": "The slab's 4 methods with dispersion agree on the sign, and span 0.28 eV, or 29% of r²SCAN+rVV10's value. RPBE, without dispersion, has the same sign as r²SCAN+rVV10.", "zero_point_term_to_add_eV": {"r²SCAN+rVV10": -0.05}}, {"quantity": "reverse barrier", "definition": "The energy of the saddle less that of the path's end.", "eV": {"r²SCAN+rVV10": 1.19, "CCSD(T) on a cluster": 1.47, "HSE06-D3(BJ)": 1.24, "rev-vdW-DF2": 1.1, "RPBE": 1.03, "ωB97M-V": 1.44}, "agreement": "The slab's 4 methods with dispersion span 0.34 eV, or 29% of r²SCAN+rVV10's value.", "zero_point_term_to_add_eV": {"r²SCAN+rVV10": -0.07}}, {"quantity": "adsorption energy", "definition": "The energy of the path's start less that of the reactants apart. It's negative where the gas binds, before it reacts. Only places near the reacting sites were searched.", "eV": {"r²SCAN+rVV10": -0.25, "CCSD(T) on a cluster": -0.2, "HSE06-D3(BJ)": -0.2, "rev-vdW-DF2": -0.2, "RPBE": 0.02, "ωB97M-V": -0.23}, "agreement": "The slab's 4 methods with dispersion agree on the sign, and span 0.05 eV, or 20% of r²SCAN+rVV10's value.", "zero_point_term_to_add_eV": {"r²SCAN+rVV10": 0.06}}, {"quantity": "reaction energy", "definition": "The energy of the path's end less that of the reactants apart. It's negative where the step releases energy. The product is the minimum in which this path ends, and may not be the lowest.", "eV": {"r²SCAN+rVV10": -0.21, "CCSD(T) on a cluster": -0.12, "HSE06-D3(BJ)": -0.05, "rev-vdW-DF2": -0.07, "RPBE": 0.49, "ωB97M-V": -0.19}, "agreement": "The slab's 4 methods with dispersion agree on the sign, and span 0.16 eV, or 76% of r²SCAN+rVV10's value. RPBE, without dispersion, has the opposite sign to r²SCAN+rVV10.", "zero_point_term_to_add_eV": {"r²SCAN+rVV10": 0.03}}, {"quantity": "reaction energy to the lowest product found", "definition": "The same equation's energy, to the lowest product of a separate search over sites and conformers, which a learned potential proposed and DFT relaxed. No path to that product was calculated. This case's series take this value. Its route or site: directly. In it Si49 is bonded to F84, F85, O87 and Si46; Si58 is bonded to H88, H81, Si40 and Si51; O87 is bonded to H89 and Si49; H88 is bonded to Si58.", "eV": {"r²SCAN+rVV10": -0.5, "CCSD(T) on a cluster": -0.64, "HSE06-D3(BJ)": -0.33, "rev-vdW-DF2": -0.33, "RPBE": 0.33, "ωB97M-V": -0.68}, "agreement": "The slab's 4 methods with dispersion agree on the sign, and span 0.35 eV, or 70% of r²SCAN+rVV10's value. RPBE, without dispersion, has the opposite sign to r²SCAN+rVV10."}], "rate_constants": {"about": "log₁₀ of rates in s⁻¹ over one saddle at one site, by harmonic transition-state theory. Each takes its method's energies, and r²SCAN+rVV10's quantum vibrations of the atoms that the zero-point terms cover, with those under 50 cm⁻¹ raised to that. The spread is that of the methods with dispersion. It isn't the whole error, since tunnelling, other paths, anharmonic motion and the other atoms' entropy are left out. None is given where a barrier is too low for the theory, or from a molecule that the method binds by under 3kT. They haven't been checked against measurements, and aren't rates of growth or etching.", "tables": [{"of": "From the gas over the saddle. It's for a free site and an ideal gas at 1 Torr, and holds while adsorbed molecules mostly desorb again. None is given where they would mostly fill the site.", "rates": [{"celsius": 25, "log10_per_second": {"r²SCAN+rVV10": -13.5, "CCSD(T) on a cluster": -19.8, "HSE06-D3(BJ)": -17.1, "rev-vdW-DF2": -14.5, "RPBE": -22.6, "ωB97M-V": -18.2}, "spread_in_decades": 6.3}, {"celsius": 250, "log10_per_second": {"r²SCAN+rVV10": -6.9, "CCSD(T) on a cluster": -10.5, "HSE06-D3(BJ)": -9.0, "rev-vdW-DF2": -7.5, "RPBE": -12.1, "ωB97M-V": -9.6}, "spread_in_decades": 3.6}, {"celsius": 600, "log10_per_second": {"r²SCAN+rVV10": -3.3, "CCSD(T) on a cluster": -5.4, "HSE06-D3(BJ)": -4.5, "rev-vdW-DF2": -3.6, "RPBE": -6.4, "ωB97M-V": -4.9}, "spread_in_decades": 2.1}]}, {"of": "From the path's start over the saddle. The molecule can desorb instead, so this doesn't rank gases by how readily they react.", "rates": [{"celsius": 25, "log10_per_second": {"r²SCAN+rVV10": -7.7, "CCSD(T) on a cluster": -13.3, "HSE06-D3(BJ)": -10.4, "rev-vdW-DF2": -7.8, "RPBE": null, "ωB97M-V": -12.1}, "spread_in_decades": 5.6}, {"celsius": 250, "log10_per_second": {"r²SCAN+rVV10": 0.1, "CCSD(T) on a cluster": -3.0, "HSE06-D3(BJ)": null, "rev-vdW-DF2": null, "RPBE": null, "ωB97M-V": -2.4}}]}, {"of": "Backwards from the path's end over the saddle.", "rates": [{"celsius": 25, "log10_per_second": {"r²SCAN+rVV10": -6.7, "CCSD(T) on a cluster": -11.3, "HSE06-D3(BJ)": -7.5, "rev-vdW-DF2": -5.2, "RPBE": -3.9, "ωB97M-V": -10.9}, "spread_in_decades": 6.1}, {"celsius": 250, "log10_per_second": {"r²SCAN+rVV10": 1.5, "CCSD(T) on a cluster": -1.1, "HSE06-D3(BJ)": 1.1, "rev-vdW-DF2": 2.4, "RPBE": 3.1, "ωB97M-V": -0.9}, "spread_in_decades": 3.5}, {"celsius": 600, "log10_per_second": {"r²SCAN+rVV10": 5.9, "CCSD(T) on a cluster": 4.3, "HSE06-D3(BJ)": 5.6, "rev-vdW-DF2": 6.4, "RPBE": 6.9, "ωB97M-V": 4.5}, "spread_in_decades": 2.1}]}]}, "states": {"about": "All of these are r²SCAN+rVV10's, unless a key names another method. An atom's number is its place in the cell, and a bonded neighbour is any atom within about 1.3 times the sum of the covalent radii, which at a saddle can be a mere contact. Energies count from the surface before the step, with any arriving gas far away. An imaginary wavenumber is from DFT's curvature along a direction that the optimiser's model gave, so its size is a lower limit. Stiff vibrations are the harmonic ones above 1300 cm⁻¹, of the atoms around the reacting bonds alone. Bader's charges are left out where their basins were doubtful, and on a slab with covalent bonds between like atoms, where their signs can mislead. Löwdin's are on another scale, and are too positive by the electrons that their orbitals miss, as their mean shows. A slab's gap and edges are those of the whole thin slab at its k-points, surface states and underside included, so they aren't the material's own. Those points omit Γ, so they can overstate even the slab's gap, and serve only to compare states. Where a molecule has no bound empty level, its LUMO is a state of its box. The dipole is the whole cell's, and is positive where its positive end is on top.", "in_order": [{"state": "the surface before the step", "is": "a minimum", "lengths_Å": {"Si49–Si58": 2.35}, "stiff_vibrations_per_cm": [2156, 2171], "bonded_neighbours_Å": {"Si49": "F85 1.61, F84 1.62, Si58 2.35, Si46 2.38", "Si58": "H81 1.49, Si51 2.35, Si49 2.35, Si40 2.36"}, "loewdin_charges_e": {"Si49": 1.17, "Si58": 0.08, "mean of all atoms": 0.04}, "gap_eV": {"r²SCAN+rVV10": 2.05, "HSE06-D3(BJ)": 2.48}, "band_edges_from_the_vacuum_eV": {"r²SCAN+rVV10": {"highest_filled": -5.49, "lowest_empty": -3.44}, "HSE06-D3(BJ)": {"highest_filled": -5.73, "lowest_empty": -3.25}}, "dipole_e_Å": -0.14}, {"state": "the arriving gas", "is": "a molecule of H₂O", "lengths_Å": {"O87–H88": 0.96}, "stiff_vibrations_per_cm": [1643, 3811, 3912], "bonded_neighbours_Å": {"O87": "H88 0.96, H89 0.96", "H88": "O87 0.96"}, "loewdin_charges_e": {"O87": -0.73, "H88": 0.43, "mean of all atoms": 0.04}, "homo_lumo_gap_eV": {"r²SCAN+rVV10": 7.22, "HSE06-D3(BJ)": 7.97}}, {"state": "the path's start", "is": "a minimum", "energy_eV": -0.25, "lengths_Å": {"Si49–O87": 3.23, "Si58–H88": 3.5, "O87–H88": 0.96, "Si49–Si58": 2.35}, "stiff_vibrations_per_cm": [1654, 2160, 2192, 3791, 3881], "bonded_neighbours_Å": {"Si49": "F85 1.62, F84 1.62, H86 1.90, Si58 2.35, Si46 2.38", "Si58": "H81 1.49, Si51 2.35, Si49 2.35, Si40 2.36", "O87": "H89 0.96, H88 0.96", "H88": "O87 0.96"}, "loewdin_charges_e": {"Si49": 1.14, "Si58": 0.1, "O87": -0.72, "H88": 0.42, "mean of all atoms": 0.04}, "gap_eV": {"r²SCAN+rVV10": 2.05, "HSE06-D3(BJ)": 2.48}, "dipole_e_Å": -0.14}, {"state": "the saddle", "is": "a saddle", "energy_eV": 0.98, "lengths_Å": {"Si49–O87": 1.83, "Si58–H88": 1.81, "O87–H88": 1.22, "Si49–Si58": 2.84}, "angles_deg": {"H88–O87–Si49": 76, "Si58–Si49–O87": 76, "O87–H88–Si58": 164, "Si49–Si58–H88": 43}, "imaginary_wavenumber_per_cm": 1074, "stiff_vibrations_per_cm": [1430, 2077, 2157, 3743], "bonded_neighbours_Å": {"Si49": "F84 1.62, F85 1.62, H86 1.77, O87 1.83, Si46 2.46, Si58 2.84", "Si58": "H81 1.51, H88 1.81, Si51 2.33, Si40 2.34, Si49 2.84", "O87": "H89 0.97, H88 1.22, Si49 1.83", "H88": "O87 1.22, Si58 1.81"}, "loewdin_charges_e": {"Si49": 1.39, "Si58": -0.05, "O87": -0.66, "H88": 0.23, "mean of all atoms": 0.04}, "gap_eV": {"r²SCAN+rVV10": 1.92, "HSE06-D3(BJ)": 2.37}, "dipole_e_Å": 0.15}, {"state": "the path's end", "is": "a minimum", "energy_eV": -0.21, "lengths_Å": {"Si49–O87": 1.66, "Si58–H88": 1.49, "O87–H88": 2.38, "Si49–Si58": 3.21}, "stiff_vibrations_per_cm": [2139, 2167, 2207, 3834], "bonded_neighbours_Å": {"Si49": "F85 1.61, F84 1.61, O87 1.66, H86 1.82, Si46 2.48", "Si58": "H81 1.49, H88 1.49, Si40 2.31, Si51 2.31", "O87": "H89 0.96, Si49 1.66", "H88": "Si58 1.49"}, "loewdin_charges_e": {"Si49": 1.52, "Si58": 0.32, "O87": -0.78, "H88": -0.12, "mean of all atoms": 0.04}, "gap_eV": {"r²SCAN+rVV10": 2.0, "HSE06-D3(BJ)": 2.44}, "dipole_e_Å": 0.0}]}, "structures": {"about": "Positions in Å of the reacting groups and the atoms that hold them, with the vacuum along +z. The minima and saddles are r²SCAN+rVV10's. The slab is periodic in its plane, so two bonded atoms may be printed a cell apart.", "the path's start": "Si40 7.65 6.75 12.98; Si46 5.81 2.66 13.05; Si49 6.19 3.71 15.15; Si51 9.68 4.14 14.91; Si58 7.74 5.47 14.96; H81 7.75 6.43 16.10; F84 7.13 2.60 15.88; F85 5.03 3.68 16.28; H86 5.01 4.98 14.38; O87 7.34 4.42 18.09; H88 7.68 3.54 17.88; H89 6.40 4.26 18.23", "the saddle": "Si40 7.67 6.78 12.93; Si46 5.83 2.74 13.12; Si49 5.82 3.61 15.42; Si51 9.62 4.09 14.85; Si58 7.82 5.56 14.92; H81 8.31 6.60 15.90; F84 6.96 2.70 16.11; F85 4.48 2.81 15.86; H86 4.92 4.97 14.71; O87 5.70 4.72 16.87; H88 6.55 5.25 16.16; H89 6.14 4.31 17.63", "the path's end": "Si40 7.75 6.87 12.85; Si46 5.75 2.69 13.18; Si49 5.66 3.47 15.52; Si51 9.66 4.11 14.86; Si58 7.92 5.63 14.79; H81 7.77 6.43 16.03; F84 6.87 2.54 16.05; F85 4.32 2.67 15.93; H86 4.83 4.84 14.66; O87 5.70 4.62 16.72; H88 6.72 4.76 14.57; H89 6.25 4.37 17.46"}, "run_times": ["r²SCAN+rVV10 relaxation, with the learned potential PET-MAD choosing the steps, 13 runs (84 to 89 atoms): 28 to 105 s each on 16 vCPUs (AMD EPYC, Intel Xeon).", "r²SCAN+rVV10 single point, with a search for lower electronic states, 16 runs (84 to 89 atoms): 42 to 231 s each on 16 vCPUs (AMD EPYC, Intel Xeon).", "search for the lowest product with the learned potential PET-MAD and D3(BJ), 2 runs (86 to 89 atoms): 161 to 402 s each on 16 vCPUs (AMD EPYC).", "r²SCAN+rVV10 relaxation of a molecule in the DFT code, with the learned potential PET-MAD choosing the steps, 2 runs (2 to 3 atoms): 11 to 12 s each on 8 vCPUs (AMD EPYC).", "r²SCAN+rVV10 single point of a molecule in the DFT code, with a search for lower electronic states, 2 runs (2 to 3 atoms): 12 to 17 s each on 8 vCPUs (AMD EPYC).", "relaxations with the learned potential PET-MAD and D3(BJ) (86 atoms): 158 s on 8 vCPUs (AMD EPYC).", "search for the step's paths with the learned potential PET-MAD and D3(BJ) (89 atoms): 1,070 s on 16 vCPUs (AMD EPYC).", "starts for a second search with the learned potential PET-MAD and D3(BJ) (89 atoms): 227 s on 8 vCPUs (AMD EPYC).", "searches for saddles and their ends with a learned potential, and not DFT (89 atoms): 51 s on one shared H100.", "single points on a second search's paths with the learned potential PET-MAD and D3(BJ) (89 atoms): 32 s on 4 vCPUs (AMD EPYC).", "r²SCAN+rVV10 search for saddles and their ends in the DFT code, with the learned potential PET-MAD choosing the steps (89 atoms): 751 s on 16 vCPUs (AMD EPYC).", "first guesses at the step's saddles with the learned potential PET-MAD and D3(BJ) (89 atoms): 194 s on 16 vCPUs (Intel Xeon).", "relaxations with a learned potential, and not DFT (89 atoms): 65 s on one shared H100.", "checks of the proposed structures with the learned potential PET-MAD and D3(BJ) (89 atoms): 18 s on 8 vCPUs (AMD EPYC).", "rev-vdW-DF2 single point, with a search for lower electronic states, 2 runs (86 to 89 atoms): 41 to 45 s each on 16 vCPUs (AMD EPYC).", "RPBE single point, with a search for lower electronic states, 2 runs (86 to 89 atoms): 32 to 33 s each on 16 vCPUs (AMD EPYC).", "HSE06-D3(BJ) single point, with a search for lower electronic states, 2 runs (86 to 89 atoms): 15 to 17 s each on one H200.", "ωB97M-V single point, with a search for lower electronic states, 2 runs (86 to 89 atoms): 50 to 64 s each on one H100.", "rev-vdW-DF2 single point of a molecule in the DFT code, with a search for lower electronic states (3 atoms): 13 s on 8 vCPUs (AMD EPYC).", "RPBE single point of a molecule in the DFT code, with a search for lower electronic states (3 atoms): 6 s on 8 vCPUs (AMD EPYC).", "HSE06-D3(BJ) single point of a molecule in the DFT code, with a search for lower electronic states (3 atoms): 12 s on 8 vCPUs (AMD EPYC).", "ωB97M-V single point of a molecule in the DFT code, with a search for lower electronic states (3 atoms): 32 s on 8 vCPUs (AMD EPYC).", "rev-vdW-DF2 single points on 3 structures in the DFT code, with a search for lower electronic states (89 atoms): 177 s on 16 vCPUs (AMD EPYC).", "RPBE single points on 3 structures in the DFT code, with a search for lower electronic states (89 atoms): 111 s on 16 vCPUs (AMD EPYC).", "HSE06-D3(BJ) single points on 3 structures in the DFT code, with a search for lower electronic states (89 atoms): 43 s on one H200.", "ωB97M-V single points on 3 structures in the DFT code, with a search for lower electronic states (89 atoms): 142 s on one H200.", "r²SCAN+rVV10 force constants by finite differences in the DFT code, 4 runs (86 to 89 atoms): 397 to 559 s each on 16 vCPUs (AMD EPYC).", "r²SCAN+rVV10 force constants by finite differences in the DFT code (3 atoms): 34 s on 8 vCPUs (AMD EPYC).", "single points of a molecule or a capped cluster in HSE06-D3(BJ), ωB97M-V, r²SCAN+rVV10, in a triple-zeta basis, in the DFT code, 7 runs (3 to 25 atoms): 4 to 42 s each on 8 vCPUs (AMD EPYC, AMD EPYC 9755, Intel Xeon).", "CCSD(T) of a molecule or a capped cluster in a triple-zeta basis, with MP2 in a quadruple-zeta one, in the DFT code, 6 runs (17 to 25 atoms): 98 to 258 s each on 16 vCPUs (AMD EPYC, AMD EPYC 9755).", "CCSD(T) of a molecule or a capped cluster in a triple-zeta basis, with MP2 in a quadruple-zeta one, in the DFT code (3 atoms): 4 s on 8 vCPUs (AMD EPYC)."]}